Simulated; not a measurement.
{"formula": "MgSe", "space_group": "Fm-3m", "property": "relaxed structure and formation energy", "method": {"name": "r²SCAN", "program": "dft", "known_error": "On compounds other than oxides and halides in our tests, it missed measured formation enthalpies by 0.06 eV per atom and volumes by 1.6% on average. Its competing phases and elements may have used one too. Put on one zero, their energies agreed within 0.13 meV per atom in nine of ten, but about one magnetic run in fifty ended in another state."}, "notes": ["A learned potential took the relaxation's first steps, and DFT finished it. No distortion of lower symmetry was looked for, except any that an order of spins or orbitals brings, so the crystal may be unstable against one.", "The hull is built from a list of measured and predicted phases of these elements, in the same method. Most of those were relaxed by a learned potential and then loosely by DFT, which in a few left the potential's cell as it was.", "The formation energy is relative to hcp Mg and trigonal Se.", "A real form can lie above another if it is made at high pressure or temperature. DFT can also misrank two forms, as r²SCAN puts rutile above anatase, and hcp Co above bcc.", "The gap in r²SCAN is typically 20 to 30% too narrow, by our tests."], "structure": {"cell": {"a": 5.473}, "sites": [["Mg", "4a", 0, 0, 0], ["Se", "4b", 0.5, 0.5, 0.5]], "relaxed_in": "r²SCAN", "before_relaxation": {"source": "a measured one from the Crystallography Open Database", "space_group": "Fm-3m", "cell": {"a": 5.451}, "sites": [["Mg", "4a", 0, 0, 0], ["Se", "4b", 0.5, 0.5, 0.5]]}}, "values": {"formation_energy_eV_per_atom": -1.462, "energy_above_hull_meV_per_atom": 11, "cohesive_energy_eV_per_atom": 3.58, "band_gap_eV": 2.47, "gap_is_direct": false, "least_direct_gap_eV": 3.44, "density_g_per_cm3": 4.18, "volume_Å3_per_atom": 20.49, "magnetic_order": "none", "dimensions_of_bonding": 3, "is_polar": false, "nearest_neighbours_Å": {"Mg–Se": 2.74}, "neighbours": {"Mg": "6 Se at 2.74 Å [MgSe₆ octahedron]", "Se": "6 Mg at 2.74 Å"}, "shortest_distances_of_other_pairs_Å": {"Mg–Mg": 3.87}, "lowest_mixture_of_other_formulas": [{"formula": "MgSe2", "space_group": "Pa-3", "share_of_atoms": 0.75, "formation_energy_eV_per_atom": -0.993, "structure_is_from": "the Materials Project"}, {"formula": "Mg", "share_of_atoms": 0.25}], "energy_above_that_mixture_meV_per_atom": -717}, "measured": ["Measured at an unlisted temperature: a = 5.451 Å (Wyckoff, Crystal Structures, volume 1, 1963; COD 9008673). That cell is probably in the old kX units, and so may be 0.2% too short. The relaxed volume is 1.2% larger.", "The measured enthalpy of formation is −1.52 eV per atom, taken here to be of the form with space group Fm-3m (quoted by Zhang et al., 2018).", "The measured bulk modulus is 62.8 GPa (quoted by Gökoğlu et al., Computational Materials Science, 2009).", "A measured enthalpy of formation is usually for about 298 K, and from the elements in their standard states. It includes zero-point motion and the heat that the compound and its elements take up from 0 K, which a calculated formation energy leaves out.", "Measured on MgSe (zincblende, F-43m): band gap 4.0 eV.", "Measured on MgSe (zinc blende, F-43m): band gap 4.05 eV (300 K).", "Measured on MgSe (phase not stated): cohesive energy 662 kJ/mol, or 3.43 eV per atom (heats of formation).", "Measured on MgSe (phase not stated): cohesive energy 662 kJ/mol (heats of formation).", "Measured: density 4.2 g/cm³ (rock salt).", "Measured: density 4.21 g/cm³ (rock salt).", "Measured: formation enthalpy -272 kJ/mol (NaCl type (B1), 298 K).", "Measured: formation enthalpy -272.3 kJ/mol, or -1.411 eV/atom (rocksalt, 298 K)."], "notes_on_the_results": {"notes": ["Through its 6 Se, Mg shares edges with 12 Mg, and corners with 6 Mg (Mg–Se–Mg 180°).", "The crystal lies 11 meV per atom above another structure of this formula, one from the Materials Project in space group P6_3mc. That structure has a formation energy of −1.473 eV per atom and 26.4 Å³ per atom, and is listed with 4 atoms in its primitive cell. On its own mesh of k-points, that structure's gap is 3.3 eV in r²SCAN. The Materials Project or the COD lists a sample in that space group.", "The relaxed crystal is itself among the listed phases, one from the Materials Project, and the Materials Project or the COD lists a sample in its space group.", "No moments survive from a start with parallel spins.", "The band gap is indirect, from Γ to X. The least direct gap lies at Γ."]}, "run_times": {"relaxation_and_ground_state": ["The learned potential PET-MAD, first guess at the structure, which DFT may not use (2 atoms): 9 s on 4 vCPUs (Intel Xeon).", "r²SCAN single point, 2 runs (2 atoms): 3 s (6×6×6 k-mesh, spin-polarised) and 4 s (1,024 k-points) on 4 vCPUs (Intel Xeon).", "r²SCAN relaxation (2 atoms, 6×6×6 k-mesh, 4 steps): 4 s on 4 vCPUs (Intel Xeon).", "r²SCAN single point with band energies, 5 runs (2 atoms, 6×6×6 k-mesh): from 3 s to 4 s (both of those: bands at 11 k-points) on 4 vCPUs (Intel Xeon), summing to 19 s.", "Together these used 2.6 vCPU-minutes."]}}